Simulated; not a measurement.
{"material": "amorphous Mg₀.₆P₀.₄O₁.₆ on monolayer WS₂", "family": "amorphous insulators on monolayer channels", "design": {"channel": "WS2", "host": "Mg", "guest": "P", "share": 0.4, "nitrogen": 0}, "what": "band alignment of amorphous Mg₀.₆P₀.₄O₁.₆ and monolayer WS₂, as the mean of 16 stacks", "method": "A stack is periodic, with one perfect trigonal prismatic sheet of 12 formula units between the two faces of a film of the insulator. The film was melted and quenched alone by the learned potential PET-MAD, with every mass set to 25 u, and four hydrogens on each face, which extra anions balance (two H₂O in an oxide). Restraints kept it within 21 Å, the anions apart, and each hydrogen on an anion near its face. That potential, with D3's dispersion, laid the sheet on the film and set the stack's height. Then r²SCAN+rVV10 relaxed its atoms for up to about eight steps at Γ, and r²SCAN at one other k-point lined up the sheet and the film's middle by the potentials at their atoms. The insulator's edges are medians over 6 cells of the glass alone, which PET-MAD quenched and r²SCAN relaxed. They are from PBE0 with 1/ε∞ of exact exchange, in one snapshot of PET-MAD's zero-point and 300 K vibrations. The sheet is cut from the 2H crystal, as r²SCAN+rVV10 relaxes that. Its edges are the free sheet's in HSE06, each moved as spin–orbit coupling moves r²SCAN's. The code is our DFT code, but for the crystal, the spin–orbit shifts and the glass's ε∞, which are VASP's. The optical permittivity is from r²SCAN in VASP.", "check_against_measurements": {"summary": "This method failed its check, against 20 barriers for holes by photoemission on MoS₂ and WS₂ of one or more layers. A change of insulator was 1.31 eV off (root mean square), where 0.5 was allowed and predicting no change gives 1.28. The values were 1.0 eV off, and the worst, one each of TiO₂ and ZnO, 2.5 eV. Three changes of channel on silica were 0.95 eV off, against 0.57. Six conduction edges by internal photoemission were from 0.4 eV too low to 1.4 eV too high. These figures are from before hydrogen was tethered to the anions in the melt. The channel's gap, which the barrier for electrons subtracts, is unchecked, as are the density, the permittivity and the bonds.", "properties": {}}, "caveats": ["The barriers rest on the dipoles of the film's faces, which the potential and the assumed amount of hydrogen set, and the standard errors leave that out. The potential feels no long-range field, and nothing keeps a film unpolarised. So a stack's barriers are for the film's middle, between faces whose own can differ by 2 eV. An insulator that is grown on a sheet may meet it quite differently, and its screening of the sheet's gap isn't included.", "A stack has a gap if r²SCAN gives it over 0.3 eV at its one k-point. The others are averaged in, and the mean is unsound if they are the majority.", "By our own rule, a cell is partly crystallised if its cations' strongest Bragg peak is over half a perfect crystal's. Glassy ones have 0.15 to 0.4 of it, and some lie between.", "The hybrid's gaps of these glasses can miss those of real films by about 2 eV either way. Silica's is 9.9 eV against a measured 8.9 (Afanas'ev and Stesmans, 2000).", "The quick quench leaves defects in some films, such as molecules of water, or silicon with under four anions."], "percent_of_stacks_with_a_gap": 62.5, "channel_gap_ev": 2.09, "values": {"electron_barrier_ev": 3.251, "hole_barrier_ev": 3.06, "insulator_gap_ev": 8.401, "density_g_cm3": 2.549, "optical_permittivity": 2.292}, "standard_errors_of_sampling": {"electron_barrier_ev": 0.169, "hole_barrier_ev": 0.191, "insulator_gap_ev": 0.09, "density_g_cm3": 0.048, "optical_permittivity": 0.031}, "standard_deviation_between_stacks_ev": 0.662, "with_the_glass_edges_from": {"r2scan": {"electron_barrier_ev": 2.2, "hole_barrier_ev": 0.707}, "hse06": {"electron_barrier_ev": 2.46, "hole_barrier_ev": 1.559}, "dielectric_dependent_pbe0_at_rest": {"electron_barrier_ev": 3.413, "hole_barrier_ev": 3.245}}, "partly_crystallised_but_counted_with_the_rest": {"stacks": "0 of 16", "cells_of_the_glass": "0 of 6"}, "estimate_for_four_sheets": {"how": "No such stack was calculated. Four free sheets' edges are placed by the potentials at their outermost sheet's atoms, in the monolayer's line-up. They are from a 6×6 k-mesh, which can widen the gap by about 0.1 eV.", "electron_barrier_ev": 3.286, "hole_barrier_ev": 3.441, "channel_gap_ev": 1.674}, "definitions": "The barrier for holes is the channel's valence edge less the insulator's, and that for electrons is the insulator's conduction edge less the channel's. By our own rule, the glass's valence edge passes over one filled level for every 20 anions, which in oxides usually puts it 0.2 to 0.7 eV under the highest, and with nitrogen can put it further. Its conduction edge passes over up to as many empty levels that are spread over fewer than ten atoms.", "run_times": ["r²SCAN and HSE06 on the channel in our DFT code, 2 runs (3 to 12 atoms): 22 to 28 s each on 16 vCPUs (AMD EPYC, Intel Xeon).", "melt, quench and vibrations of the glass with PET-MAD, 6 runs (117 atoms): 2,552 to 2,746 s each on 4 vCPUs (AMD EPYC).", "r²SCAN relaxation of the glass in our DFT code, 6 runs (117 atoms): 123 to 1,277 s each on 16 vCPUs (AMD EPYC, Intel Xeon).", "levels of the glass in our DFT code, once with HSE06 and twice with dielectric-dependent PBE0, 6 runs (117 atoms): 252 to 378 s each on 16 vCPUs (AMD EPYC, Intel Xeon).", "melt and quench of the film with PET-MAD, 16 runs (142 atoms): 2,325 to 3,486 s each on 4 vCPUs (AMD EPYC).", "relaxation of the sheet on the film with PET-MAD and D3, 16 runs (178 atoms): 477 to 823 s each on 4 vCPUs (AMD EPYC, Intel Xeon).", "r²SCAN+rVV10 relaxation of the stack in our DFT code, 16 runs (178 atoms): 69 to 253 s each on 16 vCPUs (AMD EPYC, Intel Xeon)."]}